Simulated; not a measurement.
{"material": "amorphous Si₀.₆Sc₀.₄O₁.₈ on 4H-SiC", "family": "amorphous insulators on GaN and silicon carbide", "design": {"channel": "4H-SiC", "host": "Si", "guest": "Sc", "share": 0.4, "nitrogen": 0}, "what": "band alignment of amorphous Si₀.₆Sc₀.₄O₁.₈ on 4H-SiC(0001)", "method": "The line-up is the mean of 10 stacks in r²SCAN, and the insulator's edges are the median of 6 vibrating cells in dielectric-dependent PBE0. All were quenched with the learned potential PET-MAD. The channel's edges are HSE06's, with spin–orbit coupling. The code is our DFT code, but for the channel's lattice and spin–orbit shift and the permittivity, which are VASP's. The interfaces are abrupt, with no interlayer. A stack has a gap if r²SCAN gives it over 0.3 eV at its one k-point. The others are averaged in, and the barriers are unsound if they are the majority. The optical permittivity is from r²SCAN in VASP.", "check_against_measurements": {"summary": "Barriers for holes were compared with 18 photoemission values from three groups, mostly of simple oxides on GaN. A change of insulator within one group's values was 0.63 eV off, against 1.03 eV for predicting no change, but among the metal oxides alone it was hardly better than predicting no change. Barriers for electrons failed the same check (1.6 eV off, no better than no change), and oxynitrides, the interface's own dipole and the other properties are unchecked.", "properties": {"barrier for holes": {"bar": "missed, with an error in a change of 0.63 eV, where 0.5 was allowed and predicting no change gives 1.03", "least_change_taken_as_resolved": "0.65 eV"}}, "failed": {"barrier for electrons": "an error in a change of 1.63 eV, against a bar of 0.50 and 1.60 for predicting no change"}}, "caveats": ["The hybrid's gaps of these glasses can miss those of real films by about 2 eV either way. Silica's is 9.9 eV against a measured 8.9 (Afanas'ev and Stesmans, 2000), and MgO's barriers on GaN are 2.3 eV for holes and 0.1 for electrons, against a measured 1.2 and 2.8 (Supardan and colleagues, 2019)."], "caution": "Some of these results are doubtful; see the notes after them.", "against_photoemission": "This very pair wasn't compared. In the check's SiO₂ on 4H-SiC, the insulator's conduction edge over the channel's valence edge is 0.13 eV above one group's measured value, and the barrier for holes is 0.88 eV above one group's measured value. This design may miss by another amount.", "percent_of_stacks_with_a_gap": 100.0, "channel_gap_ev": 3.137, "values": {"electron_barrier_ev": 2.017, "hole_barrier_ev": 2.699, "insulator_gap_ev": 7.853, "density_g_cm3": 2.682, "optical_permittivity": 2.716}, "standard_errors_of_sampling": {"electron_barrier_ev": 0.17, "hole_barrier_ev": 0.168, "insulator_gap_ev": 0.087, "density_g_cm3": 0.024, "optical_permittivity": 0.021}, "definitions": "The barrier for holes is the channel's valence edge less the insulator's, and that for electrons is the insulator's conduction edge less the channel's. By our own rule, the glass's valence edge passes over one filled level for every 20 anions, which in oxides usually puts it 0.2 to 0.7 eV under the highest, and with nitrogen can put it further. Its conduction edge passes over up to as many empty levels that are spread over fewer than ten atoms.", "notes_on_the_results": {"known_limit": "Against 12 measured cases on GaN and SiC, ten of this method's conduction edges were within about 0.8 eV, as often high as low. MgO's was about 3 eV too low, and that of an oxide of Al and Ti 1.5 eV too high. So a change in the barrier for electrons between insulators was no better than predicting none. "}, "run_times": ["r²SCAN and HSE06 on the channel's crystal in our DFT code (8 atoms): 8 s on 16 vCPUs (Intel Xeon).", "melt, quench and vibrations of the glass with PET-MAD, 6 runs (112 atoms): 978 to 3,005 s each on 4 vCPUs (AMD EPYC, Intel Xeon).", "r²SCAN relaxation of the glass in our DFT code, 6 runs (112 atoms): 117 to 459 s each on 16 vCPUs (AMD EPYC).", "levels of the glass in our DFT code, once with HSE06 and twice with dielectric-dependent PBE0, 6 runs (112 atoms): 226 to 379 s each on 16 vCPUs (AMD EPYC, Intel Xeon).", "melt and quench of the insulator on the channel with PET-MAD, 10 runs (278 atoms): 694 to 3,382 s each on 16 vCPUs (AMD EPYC, Intel Xeon).", "r²SCAN relaxation of the stack in our DFT code, 10 runs (374 atoms): 132 to 309 s each on 16 vCPUs (AMD EPYC, Intel Xeon)."]}